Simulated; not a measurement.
{"material": "amorphous Ti₀.₇Y₀.₃O₁.₈₅ on GaN", "family": "amorphous insulators on GaN and silicon carbide", "design": {"channel": "GaN", "host": "Ti", "guest": "Y", "share": 0.3, "nitrogen": 0}, "what": "band alignment of amorphous Ti₀.₇Y₀.₃O₁.₈₅ on GaN(0001)", "method": "The line-up is the mean of 10 stacks in r²SCAN, and the insulator's edges are the median of 6 vibrating cells in dielectric-dependent PBE0. All were quenched with the learned potential PET-MAD. The channel's edges are HSE06's, with spin–orbit coupling. The code is our DFT code, but for the channel's lattice and spin–orbit shift and the permittivity, which are VASP's. The interfaces are abrupt, with no interlayer. A stack has a gap if r²SCAN gives it over 0.3 eV at its one k-point. The others are averaged in, and the barriers are unsound if they are the majority. VASP is version 6.6.1, in our patched build r9 for the channel, and our patched build r10 for the permittivity. Stacks and cells of the glass are tested by their structures, with limits of our own, and those that fail are left out of the means. A stack fails if no chain of bonds leads through its insulator, if it holds a molecule of N₂, or if it partly crystallised. A cell of the glass fails for either of the last two reasons, and also counts as partly crystallised if neighbouring cations' bond-order vectors q₆ overlap by over 0.5 on average. One with a bond between two anions is also run in r²SCAN on 2×2×2 k-points, and fails unless it has a gap of at least 0.5 eV there. Any that fail several tests are counted under only one. The method's own check against measurements was made without these tests. In 3 of the 6 cells of the glass that count, the conduction edge passes over a different number of empty levels in the snapshot than at rest, so its shift with the vibrations is partly a change of level. PET-MAD gives forces in two ways, as the gradient of its energy and by a quicker direct prediction, which needn't agree with it. The glass alone was quenched with the gradient. The stacks, and the glasses in the method's own check against measurements, were quenched with the direct forces. On average, the middles of the stacks' films are 87% as dense as the glass. The optical permittivity is from r²SCAN in VASP.", "check_against_measurements": {"summary": "Barriers for holes were compared with 18 photoemission values from three groups, mostly of simple oxides on GaN. A change of insulator within one group's values was 0.63 eV off, against 1.03 eV for predicting no change, but among the metal oxides alone it was hardly better than predicting no change. Barriers for electrons failed the same check (1.6 eV off, no better than no change), and oxynitrides, the interface's own dipole and the other properties are unchecked.", "properties": {"barrier for holes": {"bar": "missed, with an error in a change of 0.63 eV, where 0.5 was allowed and predicting no change gives 1.03", "least_change_taken_as_resolved": "0.65 eV"}}, "failed": {"barrier for electrons": "an error in a change of 1.63 eV, against a bar of 0.50 and 1.60 for predicting no change"}}, "known_limit": "Against 12 measured cases on GaN and SiC, ten of this method's conduction edges were within about 0.8 eV, as often high as low. MgO's was about 3 eV too low, and that of an oxide of Al and Ti 1.5 eV too high. So a change in the barrier for electrons between insulators was no better than predicting none.", "caveats": ["By our own rule, a cell is partly crystallised if its cations' strongest Bragg peak is over half a perfect crystal's. Glassy ones have 0.15 to 0.4 of it, and some lie between.", "The hybrid's gaps of these glasses can miss those of real films by about 2 eV either way. Silica's is 9.9 eV against a measured 8.9 (Afanas'ev and Stesmans, 2000), and MgO's barriers on GaN are 2.3 eV for holes and 0.1 for electrons, against a measured 1.2 and 2.8 (Supardan and colleagues, 2019)."], "against_photoemission": "This very pair wasn't compared. In the check's TiO₂ on GaN, the insulator's conduction edge over the channel's valence edge is 0.53 eV above one group's measured value, and the barrier for holes is 0.34 eV above one group's measured value. This design may miss by another amount.", "percent_of_stacks_with_a_gap": 100.0, "channel_gap_ev": 3.154, "values": {"electron_barrier_ev": 0.919, "hole_barrier_ev": 0.864, "insulator_gap_ev": 4.937, "density_g_cm3": 3.979, "optical_permittivity": 4.417}, "standard_errors_of_sampling": {"electron_barrier_ev": 0.072, "hole_barrier_ev": 0.076, "insulator_gap_ev": 0.044, "density_g_cm3": 0.021, "optical_permittivity": 0.014}, "tests_of_the_structures": {"stacks": {"calculated": 10, "passed": 10}, "cells_of_the_glass": {"calculated": 6, "passed": 6}}, "definitions": "The barrier for holes is the channel's valence edge less the insulator's, and that for electrons is the insulator's conduction edge less the channel's. By our own rule, the glass's valence edge passes over one filled level for every 20 anions, which in oxides usually puts it 0.2 to 0.7 eV under the highest, and with nitrogen can put it further. Its conduction edge passes over up to as many empty levels that are spread over fewer than ten atoms.", "run_times": ["r²SCAN and HSE06 on the channel's crystal in our DFT code (4 atoms): 11 s on 16 vCPUs (Intel Xeon).", "melt and quench of the insulator on the channel with PET-MAD, 10 runs (291 atoms): 898 to 1,803 s each on 16 vCPUs (AMD EPYC, Intel Xeon).", "r²SCAN relaxation of the stack in our DFT code, 10 runs (381 atoms): 363 to 919 s each on 16 vCPUs (AMD EPYC, Intel Xeon).", "melt, quench and vibrations of the glass with PET-MAD, on its energy's gradient, 6 runs (97 atoms): 3,360 to 3,659 s each on 4 vCPUs (AMD EPYC).", "r²SCAN relaxation of the glass in our DFT code, 6 runs (97 atoms): 145 to 357 s each on 16 vCPUs (AMD EPYC).", "levels of the glass in our DFT code, once with HSE06 and twice with dielectric-dependent PBE0, 6 runs (97 atoms): 196 to 452 s each on 16 vCPUs (AMD EPYC, Intel Xeon)."]}